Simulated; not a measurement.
{"material": "amorphous SiO₂/largely crystalline HfO₂ with an oxide layer of 50% Ga and 50% Ti", "family": "dipole layers between amorphous silica and largely crystalline hafnia", "design": {"dopant": "Ga", "codopant": "Ti", "share": 50}, "added_cations_1e14_per_cm2": {"Ga": 3.63, "Ti": 3.63}, "method": "Learned potentials made this structure. NEP89 quenched the two films, and PET-MAD relaxed them, and then, with every mass set to 25 u, melted the middle of the stack at 5000 K, held it at 3200 K for 4.5 ps, cooled it to 1400 K in 9 ps and then to 100 K, and relaxed it. r²SCAN at 500 eV (PAW, Γ point, dipole correction) then relaxed it for up to 12 steps, towards 0.12 eV/Å. Atoms tagged 0 stayed where the potentials put them, and those tagged 2 moved as one body. The undoped stacks' and crystalline oxides' values were calculated beforehand in the DFT code, with the same PAW files. A threshold shift is the vacuum step of a blank, which is the same stack with a layer of HfO₂, less this stack's.", "check_against_measurements": "This method missed its check: for six elements, differences between mean shifts were 0.32 V off, where 0.25 was allowed and predicting no change gives 0.44. That supports a large change's direction, and not its size. The other quantities are unchecked. No measured shift was compared for Ga. Measured with Ti alone, in other stacks: about +0.25 V for 1 nm of its oxide (Maeng et al., Applied Physics Letters 96, 082905, 2010).", "limits": "There is no silicon channel, gate metal or fixed charge, and the layer was put at the interface by hand. The potentials have no explicit long-range electrostatics. PET-MAD's energies favour large dipoles more than r²SCAN's do, so it probably exaggerates differences between layers. The slab's free faces can set its gap. The melt's height is fixed by an assumed volume for each oxide, which the added thickness mostly repeats.", "note": "This is one small glass. Its step scatters from glass to glass by 0.6 to 1.2 V, depending on the layer, so only the mean of many is a prediction. A state's shares are as the DFT code divides it among the atoms, and another division would give other shares.", "zero_of_the_shifts": "The blank only adds HfO₂ to HfO₂, which should shift nothing, yet its vacuum step lies 0.26 ± 0.05 V from that of the stack with no layer, for an unknown cause. So the zero of these shifts is unsure by about that much, and those from the blank were mostly more negative than the measured ones.", "threshold_shift_of_all_cells_V": {"mean": 0.102, "standard_error": 0.063, "cells": 127, "mean_from_the_stack_with_no_layer": 0.364}, "r2SCAN": {"vacuum_step_hafnia_less_silica_eV": -2.673, "slab_gap_eV": 2.533, "highest_filled_state_shares": {"O": 0.95, "Si": 0.03, "Hf": 0.01, "Ti": 0.0, "Ga": 0.01}, "lowest_empty_state_shares": {"O": 0.2, "Si": 0.0, "Hf": 0.03, "Ti": 0.76, "Ga": 0.01}, "threshold_shift_V": 1.697, "largest_force_left_eV_per_angstrom": 0.222, "dopants": {"Ga": {"effective_coordination_number": 3.82, "oxygen_bond_angstrom": 1.838, "share_of_its_oxygens_on_Si": 0.4, "share_of_its_oxygens_on_Hf": 0.6}, "Ti": {"effective_coordination_number": 4.89, "oxygen_bond_angstrom": 1.925, "share_of_its_oxygens_on_Si": 0.05, "share_of_its_oxygens_on_Hf": 0.89}}, "Si_O_Si_bridges": 44, "oxygens_on_one_Si": 8, "O_O_bonds": 0}, "structure_from_the_learned_potentials": {"cell_angstrom": [10.5, 10.5, 29.0], "elements": "O O O O O O Si O Si Si Si O O O O O Si Si Si O O O O O O Si Si Si O O O Si O O O O Si O O O O Si O O O O Si Si O O Si Si O O Si O O O O O Si Si Si Si O O O Si O O O Si O O Hf O O Hf O Hf O O O Hf O Hf O O O O Hf O Hf Hf Hf Hf O O O O O O Hf O O O Hf O Hf O O O O Hf O O Hf Hf O O O Hf O O Hf O Hf O O O Hf Hf O O O Hf Hf O O O O Hf O O O O Ti Ti Ga Ga O Ti Ga O O O O Ti O O Ga O O O O O", "tags": "1011100110110100010100100110001000010111100100001000111100111110010101012111221222212211122121112112112221111211222212122112211221112212211122211111111111111111111111", "positions_angstrom": [[8.079, 2.701, 9.823], [5.072, 6.774, 6.59], [4.707, 6.93, 10.06], [7.992, 4.392, 11.687], [0.313, 7.87, 12.014], [7.881, 7.636, 6.253], [1.552, 8.604, 6.595], [7.292, 6.633, 10.597], [4.296, 5.351, 9.89], [4.148, 9.952, 6.428], [6.979, 10.182, 11.354], [6.058, 8.927, 10.907], [2.979, 3.093, 6.497], [3.947, 2.45, 12.368], [3.766, 5.393, 8.32], [9.77, 1.144, 8.685], [4.413, 2.364, 6.729], [8.324, 9.029, 13.913], [8.202, 1.289, 9.088], [3.332, 4.737, 11.085], [1.189, 4.68, 8.079], [5.832, 3.13, 6.421], [9.889, 8.736, 14.206], [2.469, 7.542, 7.46], [9.342, 5.638, 5.532], [1.252, 8.182, 10.716], [4.39, 0.985, 11.867], [9.357, 4.074, 5.978], [6.7, 7.83, 8.444], [0.802, 9.751, 7.459], [1.103, 6.821, 9.807], [0.252, 5.694, 8.94], [4.373, 0.968, 5.88], [9.897, 6.681, 7.94], [2.63, 5.498, 5.997], [5.732, 4.56, 10.06], [3.447, 0.871, 8.882], [4.914, 3.763, 17.576], [0.828, 9.608, 9.96], [3.755, 4.648, 13.891], [5.787, 5.526, 12.456], [7.42, 2.819, 6.701], [1.883, 1.278, 8.699], [4.448, 7.754, 13.794], [0.444, 3.66, 5.891], [4.423, 2.023, 8.317], [1.805, 4.212, 6.622], [0.62, 0.262, 8.698], [8.034, 9.814, 12.514], [3.784, 10.035, 8.02], [9.432, 7.019, 6.4], [6.34, 7.835, 6.867], [6.019, 0.902, 11.813], [9.883, 4.747, 9.91], [6.173, 7.617, 9.965], [2.761, 8.287, 11.415], [8.34, 2.939, 5.292], [7.462, 1.465, 7.634], [3.907, 10.226, 12.755], [3.762, 0.682, 10.421], [3.176, 3.898, 12.532], [6.719, 5.231, 11.2], [3.345, 8.722, 12.892], [3.541, 6.37, 7.045], [8.438, 3.956, 7.377], [7.742, 0.056, 9.975], [2.795, 9.296, 5.723], [9.052, 3.619, 10.734], [5.598, 9.187, 6.303], [9.914, 2.648, 11.651], [0.24, 7.899, 5.856], [0.626, 7.888, 13.614], [7.689, 3.203, 21.689], [5.609, 0.838, 17.346], [3.015, 7.142, 18.718], [9.696, 4.145, 14.572], [7.688, 10.204, 21.69], [3.85, 1.449, 22.187], [8.04, 10.089, 15.152], [1.185, 6.698, 23.282], [7.732, 1.451, 23.647], [10.217, 6.7, 21.888], [10.216, 3.2, 21.89], [8.133, 3.341, 19.519], [2.48, 4.949, 23.658], [1.185, 3.198, 23.282], [7.72, 6.675, 18.367], [3.987, 9.957, 15.275], [9.284, 8.397, 20.02], [7.732, 4.951, 23.645], [6.439, 3.198, 23.276], [3.647, 8.511, 20.134], [9.102, 4.95, 22.174], [4.593, 3.27, 19.466], [3.717, 4.461, 15.83], [10.054, 9.849, 18.798], [0.039, 1.449, 23.702], [1.23, 5.951, 18.954], [10.21, 0.909, 17.113], [5.293, 1.448, 23.708], [4.854, 6.554, 18.732], [9.709, 5.567, 16.828], [1.185, 10.198, 23.282], [0.038, 4.95, 23.704], [2.439, 6.702, 21.7], [6.356, 4.577, 19.925], [9.788, 6.688, 18.641], [9.433, 8.331, 17.457], [8.149, 4.526, 15.85], [10.215, 10.198, 21.891], [1.004, 0.761, 19.4], [6.386, 2.113, 19.399], [4.963, 10.199, 21.895], [6.439, 6.698, 23.275], [2.48, 1.452, 23.659], [5.292, 8.448, 23.707], [6.966, 0.218, 19.741], [9.102, 1.449, 22.175], [3.932, 1.33, 20.049], [2.437, 3.203, 21.699], [7.69, 6.703, 21.689], [6.377, 6.562, 19.855], [3.49, 8.842, 17.692], [2.48, 8.451, 23.656], [3.852, 8.448, 22.185], [6.465, 8.744, 19.356], [4.299, 8.196, 15.943], [5.292, 4.949, 23.707], [7.731, 8.45, 23.644], [8.75, 1.344, 20.051], [2.797, 10.17, 19.271], [1.408, 4.183, 19.915], [0.038, 8.448, 23.704], [4.963, 3.199, 21.895], [3.39, 6.382, 16.56], [6.439, 10.198, 23.277], [9.103, 8.449, 22.174], [7.488, 7.678, 13.974], [8.03, 10.281, 18.142], [4.653, 2.484, 15.554], [4.964, 6.698, 21.893], [3.85, 4.948, 22.186], [2.437, 10.205, 21.7], [3.486, 4.868, 20.145], [10.464, 3.18, 18.847], [0.813, 6.488, 14.361], [7.45, 8.482, 17.698], [6.109, 2.44, 16.813], [0.03, 2.967, 13.293], [0.531, 5.142, 15.482], [2.483, 3.128, 18.715], [9.02, 1.048, 15.574], [6.076, 6.581, 13.834], [1.651, 3.639, 12.941], [2.036, 8.681, 13.873], [1.821, 3.993, 16.099], [7.669, 2.42, 15.583], [1.082, 1.933, 17.967], [10.127, 1.469, 14.324], [6.475, 5.376, 15.265], [4.001, 0.88, 16.262], [6.201, 8.234, 16.471], [7.647, 3.67, 17.621], [9.213, 5.07, 20.034], [1.246, 8.736, 18.878], [2.635, 0.892, 17.482]]}, "structure_after_r2SCAN": {"cell_angstrom": [10.5, 10.5, 29.0], "elements": "O O O O O O Si O Si Si Si O O O O O Si Si Si O O O O O O Si Si Si O O O Si O O O O Si O O O O Si O O O O Si Si O O Si Si O O Si O O O O O Si Si Si Si O O O Si O O O Si O O Hf O O Hf O Hf O O O Hf O Hf O O O O Hf O Hf Hf Hf Hf O O O O O O Hf O O O Hf O Hf O O O O Hf O O Hf Hf O O O Hf O O Hf O Hf O O O Hf Hf O O O Hf Hf O O O O Hf O O O O Ti Ti Ga Ga O Ti Ga O O O O Ti O O Ga O O O O O", "tags": "1011100110110100010100100110001000010111100100001000111100111110010101012111221222212211122121112112112221111211222212122112211221112212211122211111111111111111111111", "positions_angstrom": [[8.022, 2.726, 9.776], [5.072, 6.774, 6.59], [4.649, 6.998, 10.039], [7.919, 4.46, 11.655], [0.155, 8.074, 11.967], [7.881, 7.636, 6.253], [1.552, 8.604, 6.595], [7.231, 6.747, 10.635], [4.241, 5.415, 9.882], [4.148, 9.952, 6.428], [6.86, 10.258, 11.375], [5.941, 9.033, 10.845], [2.979, 3.093, 6.497], [3.848, 2.61, 12.309], [3.766, 5.393, 8.32], [9.77, 1.144, 8.685], [4.413, 2.364, 6.729], [8.151, 9.107, 14.037], [8.202, 1.289, 9.088], [3.178, 4.819, 10.983], [1.189, 4.68, 8.079], [5.832, 3.13, 6.421], [9.736, 8.886, 14.234], [2.469, 7.542, 7.46], [9.342, 5.638, 5.532], [1.154, 8.23, 10.689], [4.307, 1.138, 11.852], [9.357, 4.074, 5.978], [6.7, 7.83, 8.444], [0.802, 9.751, 7.459], [1.054, 6.836, 9.84], [0.252, 5.694, 8.94], [4.373, 0.968, 5.88], [9.897, 6.681, 7.94], [2.63, 5.498, 5.997], [5.666, 4.642, 10.138], [3.447, 0.871, 8.882], [4.556, 4.454, 17.334], [0.773, 9.644, 9.943], [3.488, 4.938, 13.675], [5.77, 5.709, 12.506], [7.42, 2.819, 6.701], [1.883, 1.278, 8.699], [4.288, 8.065, 13.76], [0.444, 3.66, 5.891], [4.423, 2.023, 8.317], [1.805, 4.212, 6.622], [0.62, 0.262, 8.698], [7.777, 9.781, 12.619], [3.784, 10.035, 8.02], [9.432, 7.019, 6.4], [6.34, 7.835, 6.867], [5.933, 0.996, 11.858], [9.837, 4.775, 9.89], [6.113, 7.694, 9.948], [2.645, 8.358, 11.408], [8.34, 2.939, 5.292], [7.462, 1.465, 7.634], [3.708, 10.427, 12.718], [3.761, 0.723, 10.41], [2.984, 4.01, 12.426], [6.659, 5.35, 11.241], [3.17, 8.929, 12.837], [3.541, 6.37, 7.045], [8.438, 3.956, 7.377], [7.744, 0.118, 10.068], [2.795, 9.296, 5.723], [8.958, 3.67, 10.686], [5.598, 9.187, 6.303], [9.804, 2.714, 11.628], [0.24, 7.899, 5.856], [0.471, 8.092, 13.553], [7.253, 4.188, 21.398], [5.26, 1.395, 17.392], [2.562, 7.988, 18.898], [9.413, 4.475, 14.483], [7.253, 11.189, 21.399], [3.414, 2.434, 21.896], [7.79, 10.208, 15.252], [0.749, 7.683, 22.991], [7.297, 2.436, 23.356], [9.781, 7.685, 21.597], [9.78, 4.185, 21.599], [7.75, 4.271, 19.233], [2.044, 5.934, 23.367], [0.75, 4.183, 22.991], [7.385, 7.591, 17.978], [3.684, 10.42, 15.18], [8.811, 9.345, 19.769], [7.296, 5.936, 23.354], [6.004, 4.183, 22.985], [3.391, 9.534, 19.898], [8.667, 5.934, 21.883], [4.207, 4.226, 19.23], [3.436, 4.952, 15.608], [9.746, 10.824, 18.676], [-0.397, 2.434, 23.412], [0.79, 6.816, 18.727], [9.982, 1.692, 16.894], [4.857, 2.433, 23.417], [4.426, 7.514, 18.423], [9.33, 6.265, 16.56], [0.75, 11.183, 22.992], [-0.398, 5.935, 23.413], [2.003, 7.687, 21.41], [5.978, 5.537, 19.585], [9.408, 7.598, 18.329], [9.266, 9.246, 17.26], [7.797, 5.177, 15.562], [9.779, 11.183, 21.6], [0.694, 1.763, 19.124], [6.01, 3.045, 19.016], [4.528, 11.184, 21.604], [6.003, 7.683, 22.985], [2.044, 2.437, 23.368], [4.856, 9.433, 23.416], [6.566, 1.087, 19.287], [8.667, 2.434, 21.884], [3.571, 2.304, 19.809], [2.002, 4.188, 21.408], [7.254, 7.688, 21.398], [6.026, 7.541, 19.451], [2.799, 9.393, 17.47], [2.044, 9.436, 23.365], [3.416, 9.433, 21.894], [6.158, 9.642, 18.928], [3.831, 8.645, 15.928], [4.856, 5.934, 23.416], [7.296, 9.435, 23.353], [8.355, 2.273, 19.748], [2.381, 11.122, 19.028], [0.933, 5.008, 19.618], [-0.398, 9.432, 23.413], [4.528, 4.184, 21.604], [2.995, 6.768, 16.174], [6.004, 11.182, 22.986], [8.667, 9.434, 21.883], [7.41, 7.668, 14.25], [7.762, 11.229, 17.75], [4.466, 2.944, 15.456], [4.528, 7.683, 21.602], [3.414, 5.933, 21.895], [2.002, 11.19, 21.409], [3.054, 5.886, 19.855], [10.108, 4.069, 18.449], [0.718, 6.641, 14.165], [7.169, 9.39, 17.19], [5.81, 3.062, 16.761], [-0.204, 3.211, 13.267], [0.192, 5.522, 15.433], [2.146, 4.018, 18.525], [8.61, 1.453, 15.577], [5.749, 6.9, 13.806], [1.492, 3.645, 12.883], [1.872, 8.905, 13.843], [1.432, 4.246, 16.021], [7.352, 2.865, 15.57], [0.828, 2.906, 17.497], [9.645, 1.762, 14.26], [5.878, 5.678, 15.243], [3.768, 1.365, 16.112], [5.768, 8.847, 16.295], [7.299, 4.477, 17.337], [8.818, 5.973, 19.76], [0.867, 9.678, 19.002], [2.343, 1.685, 17.23]]}, "run_times": ["melt and quench of 2 cells with the learned potential PET-MAD, 64 runs (166 atoms): 3,446 to 5,649 s each on 4 vCPUs (AMD EPYC).", "r²SCAN relaxation, 128 runs (166 atoms): 92 to 744 s each on 16 vCPUs (AMD EPYC, Intel Xeon).", "HSE06 single point, 4 runs (166 atoms): 446 to 1,304 s each on 16 vCPUs (AMD EPYC, Intel Xeon)."]}